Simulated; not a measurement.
{"material": "amorphous Sc₀.₈Ba₀.₂O₁.₄ on GaN", "family": "amorphous insulators on GaN and silicon carbide", "design": {"channel": "GaN", "host": "Sc", "guest": "Ba", "share": 0.2, "nitrogen": 0}, "what": "one periodic stack of amorphous Sc₀.₈Ba₀.₂O₁.₄ and GaN(0001), with two interfaces", "formula": "Ba9Ga120Sc36H18N120O72", "method": "Quenched from the melt with the learned potential PET-MAD, and partly relaxed in r²SCAN with the channel's inner planes held. The barriers use this stack's line-up, HSE06 edges for the channel, and dielectric-dependent PBE0 edges for the vibrating glass. The channel is two mirrored halves, whose backs are capped with hydrogen and face each other across a gap.", "check_against_measurements": {"summary": "Barriers for holes were compared with 18 photoemission values from three groups, mostly of simple oxides on GaN. A change of insulator within one group's values was 0.63 eV off, against 1.03 eV for predicting no change, but among the metal oxides alone it was hardly better than predicting no change. Barriers for electrons failed the same check (1.6 eV off, no better than no change), and oxynitrides, the interface's own dipole and the other properties are unchecked.", "properties": {"barrier for holes": {"bar": "missed, with an error in a change of 0.63 eV, where 0.5 was allowed and predicting no change gives 1.03", "least_change_taken_as_resolved": "0.65 eV"}}, "failed": {"barrier for electrons": "an error in a change of 1.63 eV, against a bar of 0.50 and 1.60 for predicting no change"}}, "known_limit": "Against 12 measured cases on GaN and SiC, ten of this method's conduction edges were within about 0.8 eV, as often high as low. MgO's was about 3 eV too low, and that of an oxide of Al and Ti 1.5 eV too high. So a change in the barrier for electrons between insulators was no better than predicting none.", "caveats": ["By our own rule, a cell is partly crystallised if its cations' strongest Bragg peak is over half a perfect crystal's. Glassy ones have 0.15 to 0.4 of it, and some lie between.", "The hybrid's gaps of these glasses can miss those of real films by about 2 eV either way. Silica's is 9.9 eV against a measured 8.9 (Afanas'ev and Stesmans, 2000), and MgO's barriers on GaN are 2.3 eV for holes and 0.1 for electrons, against a measured 1.2 and 2.8 (Supardan and colleagues, 2019)."], "quench_ps": 13.8, "partly_crystallised": false, "strongest_bragg_peak_of_the_cations": 0.32, "barriers_ev": {"electrons": 2.336, "holes": 0.117}, "r2scan_gap_at_one_k_point_ev": 1.504, "largest_force_left_ev_angstrom": 0.061, "structure_from_learned_potential": {"lattice_angstrom": [[9.567, 5.524, 0.0], [-9.567, 5.524, 0.0], [0.0, 0.0, 48.836]], "sites_fractional": [["Ga", 0.0004, 0.4993, 0.5744], ["Ga", 0.165, 0.8343, 0.577], ["Ga", 0.0005, 0.0, 0.5753], ["Ga", 0.1656, 0.3332, 0.5749], ["Ga", 0.3341, 0.6657, 0.5737], ["Ga", 0.3336, 0.1651, 0.5647], ["Ga", 0.5008, 0.5018, 0.576], ["Ga", 0.6655, 0.8311, 0.5755], ["Ga", 0.501, 0.9995, 0.5754], ["Ga", 0.6689, 0.333, 0.5753], ["Ga", 0.8332, 0.6645, 0.5748], ["Ga", 0.8324, 0.1645, 0.5742], ["N", 0.1669, 0.6688, 0.562], ["N", 0.3337, 0.9974, 0.5612], ["N", 0.1668, 0.1674, 0.5606], ["N", 0.3339, 0.4982, 0.5617], ["N", 0.4999, 0.8332, 0.5613], ["N", 0.5018, 0.3349, 0.5617], ["N", 0.6659, 0.6656, 0.5617], ["N", 0.8327, 0.9977, 0.5618], ["N", 0.6654, 0.1655, 0.5616], ["N", 0.8336, 0.4982, 0.5611], ["N", 0.0008, 0.8338, 0.5621], ["N", 0.9993, 0.3305, 0.561], ["Ga", 0.1665, 0.6669, 0.5218], ["Ga", 0.3333, 0.9961, 0.5205], ["Ga", 0.1637, 0.1668, 0.5202], ["Ga", 0.3336, 0.4998, 0.5216], ["Ga", 0.5005, 0.8332, 0.5215], ["Ga", 0.5034, 0.3368, 0.5206], ["Ga", 0.6669, 0.6671, 0.5218], ["Ga", 0.8327, 0.9993, 0.5217], ["Ga", 0.6666, 0.1665, 0.5216], ["Ga", 0.8339, 0.5001, 0.5214], ["Ga", 0.0003, 0.8332, 0.522], ["Ga", 0.9996, 0.3331, 0.5213], ["N", 0.0, 0.5, 0.5082], ["N", 0.1667, 0.8333, 0.5082], ["N", 0.0, 0.0, 0.5082], ["N", 0.1667, 0.3333, 0.5082], ["N", 0.3333, 0.6667, 0.5082], ["N", 0.3333, 0.1667, 0.5082], ["N", 0.5, 0.5, 0.5082], ["N", 0.6667, 0.8333, 0.5082], ["N", 0.5, 0.0, 0.5082], ["N", 0.6667, 0.3333, 0.5082], ["N", 0.8333, 0.6667, 0.5082], ["N", 0.8333, 0.1667, 0.5082], ["Ga", 0.0, 0.5, 0.4682], ["Ga", 0.1667, 0.8333, 0.4682], ["Ga", 0.0, 0.0, 0.4682], ["Ga", 0.1667, 0.3333, 0.4682], ["Ga", 0.3333, 0.6667, 0.4682], ["Ga", 0.3333, 0.1667, 0.4682], ["Ga", 0.5, 0.5, 0.4682], ["Ga", 0.6667, 0.8333, 0.4682], ["Ga", 0.5, 0.0, 0.4682], ["Ga", 0.6667, 0.3333, 0.4682], ["Ga", 0.8333, 0.6667, 0.4682], ["Ga", 0.8333, 0.1667, 0.4682], ["N", 0.1667, 0.6667, 0.4551], ["N", 0.3333, 1.0, 0.4551], ["N", 0.1667, 0.1667, 0.4551], ["N", 0.3333, 0.5, 0.4551], ["N", 0.5, 0.8333, 0.4551], ["N", 0.5, 0.3333, 0.4551], ["N", 0.6667, 0.6667, 0.4551], ["N", 0.8333, 1.0, 0.4551], ["N", 0.6667, 0.1667, 0.4551], ["N", 0.8333, 0.5, 0.4551], ["N", 0.0, 0.8333, 0.4551], ["N", 1.0, 0.3333, 0.4551], ["Ga", 0.1667, 0.6667, 0.415], ["Ga", 0.3333, 1.0, 0.415], ["Ga", 0.1667, 0.1667, 0.415], ["Ga", 0.3333, 0.5, 0.415], ["Ga", 0.5, 0.8333, 0.415], ["Ga", 0.5, 0.3333, 0.415], ["Ga", 0.6667, 0.6667, 0.415], ["Ga", 0.8333, 1.0, 0.415], ["Ga", 0.6667, 0.1667, 0.415], ["Ga", 0.8333, 0.5, 0.415], ["Ga", 0.0, 0.8333, 0.415], ["Ga", 1.0, 0.3333, 0.415], ["N", 0.0, 0.5, 0.4019], ["N", 0.1667, 0.8333, 0.4019], ["N", 0.0, 0.0, 0.4019], ["N", 0.1667, 0.3333, 0.4019], ["N", 0.3333, 0.6667, 0.4019], ["N", 0.3333, 0.1667, 0.4019], ["N", 0.5, 0.5, 0.4019], ["N", 0.6667, 0.8333, 0.4019], ["N", 0.5, 0.0, 0.4019], ["N", 0.6667, 0.3333, 0.4019], ["N", 0.8333, 0.6667, 0.4019], ["N", 0.8333, 0.1667, 0.4019], ["Ga", 0.0, 0.5, 0.3618], ["Ga", 0.1667, 0.8333, 0.3618], ["Ga", 0.0, 0.0, 0.3618], ["Ga", 0.1667, 0.3333, 0.3618], ["Ga", 0.3333, 0.6667, 0.3618], ["Ga", 0.3333, 0.1667, 0.3618], ["Ga", 0.5, 0.5, 0.3618], ["Ga", 0.6667, 0.8333, 0.3618], ["Ga", 0.5, 0.0, 0.3618], ["Ga", 0.6667, 0.3333, 0.3618], ["Ga", 0.8333, 0.6667, 0.3618], ["Ga", 0.8333, 0.1667, 0.3618], ["N", 0.1667, 0.6667, 0.3487], ["N", 0.3333, 1.0, 0.3487], ["N", 0.1667, 0.1667, 0.3487], ["N", 0.3333, 0.5, 0.3487], ["N", 0.5, 0.8333, 0.3487], ["N", 0.5, 0.3333, 0.3487], ["N", 0.6667, 0.6667, 0.3487], ["N", 0.8333, 1.0, 0.3487], ["N", 0.6667, 0.1667, 0.3487], ["N", 0.8333, 0.5, 0.3487], ["N", 0.0, 0.8333, 0.3487], ["N", 1.0, 0.3333, 0.3487], ["H", 0.3333, 1.0, 0.3278], ["H", 0.1667, 0.1667, 0.3278], ["H", 0.3333, 0.5, 0.3278], ["H", 0.5, 0.8333, 0.3278], ["H", 0.6667, 0.6667, 0.3278], ["H", 0.6667, 0.1667, 0.3278], ["H", 0.8333, 0.5, 0.3278], ["H", 0.0, 0.8333, 0.3278], ["H", 1.0, 0.3333, 0.3278], ["Ga", 0.002, 0.5003, 0.0067], ["Ga", 0.1675, 0.8325, 0.9956], ["Ga", 0.9979, 0.9986, 0.9969], ["Ga", 0.171, 0.3367, 0.9975], ["Ga", 0.3344, 0.663, 0.9979], ["Ga", 0.3348, 0.166, 0.0063], ["Ga", 0.5022, 0.5037, 0.0009], ["Ga", 0.6664, 0.833, 0.0069], ["Ga", 0.507, 0.0019, 0.9971], ["Ga", 0.6685, 0.3309, 0.9985], ["Ga", 0.8343, 0.6679, 0.9989], ["Ga", 0.8332, 0.1699, 0.003], ["N", 0.1701, 0.669, 0.0123], ["N", 0.3365, 0.998, 0.0115], ["N", 0.1656, 0.1663, 0.0118], ["N", 0.333, 0.4982, 0.0133], ["N", 0.4979, 0.8326, 0.0127], ["N", 0.5031, 0.3345, 0.013], ["N", 0.6692, 0.6678, 0.0145], ["N", 0.8348, 0.001, 0.0135], ["N", 0.6646, 0.1669, 0.014], ["N", 0.833, 0.4988, 0.013], ["N", 0.0029, 0.8357, 0.0115], ["N", 0.0068, 0.3353, 0.0142], ["Ga", 0.1691, 0.6691, 0.0531], ["Ga", 0.3336, 0.9976, 0.0528], ["Ga", 0.1648, 0.1668, 0.0531], ["Ga", 0.3327, 0.4997, 0.0529], ["Ga", 0.498, 0.8333, 0.0534], ["Ga", 0.5019, 0.3347, 0.0537], ["Ga", 0.6673, 0.6657, 0.0543], ["Ga", 0.8352, 0.0009, 0.054], ["Ga", 0.6652, 0.1665, 0.0533], ["Ga", 0.8318, 0.4997, 0.0536], ["Ga", 0.001, 0.834, 0.0518], ["Ga", 0.0018, 0.3331, 0.0542], ["N", 0.0, 0.5, 0.0663], ["N", 0.1667, 0.8333, 0.0663], ["N", 0.0, 0.0, 0.0663], ["N", 0.1667, 0.3333, 0.0663], ["N", 0.3333, 0.6667, 0.0663], ["N", 0.3333, 0.1667, 0.0663], ["N", 0.5, 0.5, 0.0663], ["N", 0.6667, 0.8333, 0.0663], ["N", 0.5, 0.0, 0.0663], ["N", 0.6667, 0.3333, 0.0663], ["N", 0.8333, 0.6667, 0.0663], ["N", 0.8333, 0.1667, 0.0663], ["Ga", 0.0, 0.5, 0.1064], ["Ga", 0.1667, 0.8333, 0.1064], ["Ga", 0.0, 0.0, 0.1064], ["Ga", 0.1667, 0.3333, 0.1064], ["Ga", 0.3333, 0.6667, 0.1064], ["Ga", 0.3333, 0.1667, 0.1064], ["Ga", 0.5, 0.5, 0.1064], ["Ga", 0.6667, 0.8333, 0.1064], ["Ga", 0.5, 0.0, 0.1064], ["Ga", 0.6667, 0.3333, 0.1064], ["Ga", 0.8333, 0.6667, 0.1064], ["Ga", 0.8333, 0.1667, 0.1064], ["N", 0.1667, 0.6667, 0.1195], ["N", 0.3333, 1.0, 0.1195], ["N", 0.1667, 0.1667, 0.1195], ["N", 0.3333, 0.5, 0.1195], ["N", 0.5, 0.8333, 0.1195], ["N", 0.5, 0.3333, 0.1195], ["N", 0.6667, 0.6667, 0.1195], ["N", 0.8333, 1.0, 0.1195], ["N", 0.6667, 0.1667, 0.1195], ["N", 0.8333, 0.5, 0.1195], ["N", 0.0, 0.8333, 0.1195], ["N", 1.0, 0.3333, 0.1195], ["Ga", 0.1667, 0.6667, 0.1595], ["Ga", 0.3333, 1.0, 0.1595], ["Ga", 0.1667, 0.1667, 0.1595], ["Ga", 0.3333, 0.5, 0.1595], ["Ga", 0.5, 0.8333, 0.1595], ["Ga", 0.5, 0.3333, 0.1595], ["Ga", 0.6667, 0.6667, 0.1595], ["Ga", 0.8333, 1.0, 0.1595], ["Ga", 0.6667, 0.1667, 0.1595], ["Ga", 0.8333, 0.5, 0.1595], ["Ga", 0.0, 0.8333, 0.1595], ["Ga", 1.0, 0.3333, 0.1595], ["N", 0.0, 0.5, 0.1727], ["N", 0.1667, 0.8333, 0.1727], ["N", 0.0, 0.0, 0.1727], ["N", 0.1667, 0.3333, 0.1727], ["N", 0.3333, 0.6667, 0.1727], ["N", 0.3333, 0.1667, 0.1727], ["N", 0.5, 0.5, 0.1727], ["N", 0.6667, 0.8333, 0.1727], ["N", 0.5, 0.0, 0.1727], ["N", 0.6667, 0.3333, 0.1727], ["N", 0.8333, 0.6667, 0.1727], ["N", 0.8333, 0.1667, 0.1727], ["Ga", 0.0, 0.5, 0.2127], ["Ga", 0.1667, 0.8333, 0.2127], ["Ga", 0.0, 0.0, 0.2127], ["Ga", 0.1667, 0.3333, 0.2127], ["Ga", 0.3333, 0.6667, 0.2127], ["Ga", 0.3333, 0.1667, 0.2127], ["Ga", 0.5, 0.5, 0.2127], ["Ga", 0.6667, 0.8333, 0.2127], ["Ga", 0.5, 0.0, 0.2127], ["Ga", 0.6667, 0.3333, 0.2127], ["Ga", 0.8333, 0.6667, 0.2127], ["Ga", 0.8333, 0.1667, 0.2127], ["N", 0.1667, 0.6667, 0.2258], ["N", 0.3333, 1.0, 0.2258], ["N", 0.1667, 0.1667, 0.2258], ["N", 0.3333, 0.5, 0.2258], ["N", 0.5, 0.8333, 0.2258], ["N", 0.5, 0.3333, 0.2258], ["N", 0.6667, 0.6667, 0.2258], ["N", 0.8333, 1.0, 0.2258], ["N", 0.6667, 0.1667, 0.2258], ["N", 0.8333, 0.5, 0.2258], ["N", 0.0, 0.8333, 0.2258], ["N", 1.0, 0.3333, 0.2258], ["H", 0.3333, 1.0, 0.2467], ["H", 0.1667, 0.1667, 0.2467], ["H", 0.3333, 0.5, 0.2467], ["H", 0.5, 0.8333, 0.2467], ["H", 0.6667, 0.6667, 0.2467], ["H", 0.6667, 0.1667, 0.2467], ["H", 0.8333, 0.5, 0.2467], ["H", 0.0, 0.8333, 0.2467], ["H", 1.0, 0.3333, 0.2467], ["O", 0.8211, 0.1574, 0.6126], ["Sc", 0.8992, 0.0438, 0.7474], ["O", 0.1959, 0.6654, 0.659], ["O", 0.4941, 0.6352, 0.7082], ["O", 0.7899, 0.3866, 0.7696], ["O", 0.1685, 0.3364, 0.9592], ["O", 0.052, 0.8069, 0.7839], ["Sc", 0.5485, 0.0001, 0.7407], ["O", 0.5403, 0.8932, 0.7757], ["Sc", 0.9912, 0.157, 0.6363], ["O", 0.3273, 0.4954, 0.6648], ["O", 0.8099, 0.651, 0.9628], ["Sc", 0.4308, 0.2152, 0.8957], ["O", 0.1288, 0.1781, 0.665], ["O", 0.3425, 0.6484, 0.9614], ["O", 0.057, 0.4038, 0.764], ["O", 0.4756, 0.3326, 0.8628], ["Sc", 0.6572, 0.4869, 0.9411], ["O", 0.9802, 0.7463, 0.863], ["Sc", 0.7942, 0.5809, 0.8714], ["Sc", 0.473, 0.5211, 0.8788], ["O", 0.3678, 0.4859, 0.8438], ["Sc", 0.122, 0.3263, 0.6897], ["Ba", 0.2572, 0.5678, 0.8104], ["O", 0.9782, 0.5117, 0.8132], ["Sc", 0.8908, 0.3402, 0.7378], ["Sc", 0.3854, 0.33, 0.8268], ["O", 0.2593, 0.3281, 0.7174], ["Sc", 0.3572, 0.4949, 0.9401], ["O", 0.6809, 0.9277, 0.8365], ["O", 0.1439, 0.5174, 0.7047], ["Ba", 0.4146, 0.0372, 0.8089], ["O", 0.5296, 0.3542, 0.6738], ["O", 0.9783, 0.0136, 0.96], ["O", 0.5698, 0.1565, 0.9057], ["O", 0.3741, 0.5654, 0.7609], ["O", 0.1646, 0.3272, 0.6126], ["O", 0.8206, 0.0109, 0.6601], ["O", 0.0034, 0.3409, 0.657], ["O", 0.8515, 0.9408, 0.7927], ["Sc", 0.1979, 0.3482, 0.756], ["Sc", 0.77, 0.0812, 0.6929], ["Ba", 0.7678, 0.6713, 0.7095], ["O", 0.7108, 0.1948, 0.813], ["Sc", 0.7806, 0.8221, 0.8385], ["O", 0.4444, 0.0898, 0.7573], ["Sc", 0.7087, 0.0118, 0.7994], ["O", 0.6696, 0.6667, 0.8666], ["Ba", 0.3292, 0.2332, 0.6346], ["O", 0.8493, 0.4564, 0.7116], ["O", 0.5134, 0.5139, 0.9642], ["O", 0.0258, 0.0312, 0.612], ["O", 0.4598, 0.3926, 0.916], ["O", 0.6481, 0.828, 0.6132], ["Sc", 0.9162, 0.317, 0.7954], ["Sc", 0.326, 0.8153, 0.632], ["O", 0.5405, 0.4106, 0.735], ["O", 0.5061, 0.4959, 0.6141], ["Sc", 0.0599, 0.1057, 0.8089], ["Sc", 0.4376, 0.4394, 0.6984], ["O", 0.8231, 0.474, 0.6593], ["Sc", 0.0239, 0.7086, 0.8204], ["O", 0.4941, 0.9868, 0.6132], ["Sc", 0.5208, 0.7382, 0.7442], ["O", 0.2442, 0.0362, 0.8917], ["O", 0.8276, 0.652, 0.6117], ["O", 0.8463, 0.1676, 0.9154], ["O", 0.0275, 0.7506, 0.694], ["Ba", 0.3606, 0.8262, 0.9261], ["O", 0.6641, 0.3268, 0.9607], ["Sc", 0.6831, 0.5082, 0.6352], ["O", 0.0046, 0.2409, 0.8194], ["Sc", 0.6832, 0.32, 0.6871], ["O", 0.6676, 0.1954, 0.7215], ["O", 0.8058, 0.6531, 0.8142], ["O", 0.6567, 0.6768, 0.7618], ["Sc", 0.8351, 0.3337, 0.6332], ["O", 0.697, 0.1731, 0.6641], ["O", 0.6685, 0.6509, 0.6589], ["Ba", 0.1673, 0.9135, 0.7365], ["O", 0.7623, 0.4124, 0.8516], ["O", 0.9458, 0.2038, 0.7146], ["O", 0.847, 0.205, 0.9669], ["O", 0.9767, 0.9721, 0.8429], ["O", 0.5495, 0.3594, 0.7957], ["Sc", 0.1436, 0.9538, 0.8569], ["O", 0.3078, 0.3625, 0.7909], ["Sc", 0.7478, 0.4305, 0.8126], ["Sc", 0.8593, 0.7776, 0.7774], ["O", 0.8135, 0.149, 0.7662], ["O", 0.1763, 0.8286, 0.959], ["O", 0.6702, 0.337, 0.6129], ["Sc", 0.0144, 0.574, 0.685], ["O", 0.3329, 0.6566, 0.6121], ["Sc", 0.3406, 0.6741, 0.6912], ["O", 0.6966, 0.9441, 0.7239], ["O", 0.5406, 0.0074, 0.9605], ["O", 0.387, 0.5961, 0.9057], ["O", 0.487, 0.8201, 0.6581], ["O", 0.2424, 0.1248, 0.8271], ["Sc", 0.9759, 0.18, 0.9439], ["O", 0.2169, 0.8452, 0.8341], ["O", 0.789, 0.5613, 0.9107], ["O", 0.0051, 0.478, 0.6115], ["O", 0.4028, 0.8231, 0.7225], ["O", 0.1876, 0.8575, 0.6143], ["Ba", 0.9685, 0.8375, 0.6463], ["Sc", 0.6858, 0.1732, 0.9388], ["Sc", 0.5198, 0.6631, 0.6391], ["O", 0.9194, 0.8744, 0.7401], ["Sc", 0.6541, 0.988, 0.6354], ["O", 0.0865, 0.1428, 0.7656], ["Sc", 0.5014, 0.4861, 0.7705], ["Ba", 0.9887, 0.8185, 0.9278], ["Sc", 0.1697, 0.4911, 0.6342], ["Sc", 0.5973, 0.2878, 0.7544], ["Ba", 0.7773, 0.1872, 0.8654]]}, "structure_after_r2scan": {"lattice_angstrom": [[9.567, 5.524, 0.0], [-9.567, 5.524, 0.0], [0.0, 0.0, 48.836]], "sites_fractional": [["Ga", 0.9997, 0.4994, 0.5748], ["Ga", 0.1645, 0.8344, 0.5769], ["Ga", 0.9995, 0.0003, 0.5757], ["Ga", 0.1649, 0.3337, 0.5752], ["Ga", 0.3334, 0.6661, 0.574], ["Ga", 0.3331, 0.1652, 0.5654], ["Ga", 0.5009, 0.503, 0.5761], ["Ga", 0.6647, 0.8315, 0.5758], ["Ga", 0.5005, 0.9994, 0.5755], ["Ga", 0.6685, 0.3335, 0.5754], ["Ga", 0.8332, 0.6652, 0.5749], ["Ga", 0.8319, 0.165, 0.5746], ["N", 0.1663, 0.6686, 0.562], ["N", 0.3335, 0.9979, 0.5611], ["N", 0.1664, 0.1679, 0.5609], ["N", 0.3335, 0.4987, 0.5617], ["N", 0.4993, 0.8332, 0.5613], ["N", 0.5013, 0.3355, 0.5618], ["N", 0.6658, 0.6664, 0.5617], ["N", 0.832, 0.9981, 0.5619], ["N", 0.6652, 0.166, 0.5617], ["N", 0.8334, 0.4988, 0.5611], ["N", 0.0005, 0.8346, 0.5621], ["N", 0.9988, 0.3309, 0.5611], ["Ga", 0.1663, 0.6668, 0.5221], ["Ga", 0.3333, 0.9965, 0.5208], ["Ga", 0.1637, 0.1669, 0.5206], ["Ga", 0.3335, 0.4999, 0.5219], ["Ga", 0.5004, 0.8332, 0.5217], ["Ga", 0.5033, 0.3368, 0.5209], ["Ga", 0.667, 0.6674, 0.522], ["Ga", 0.8325, 0.9994, 0.522], ["Ga", 0.6666, 0.1666, 0.5219], ["Ga", 0.834, 0.5003, 0.5217], ["Ga", 0.0001, 0.8333, 0.5222], ["Ga", 0.9995, 0.3331, 0.5216], ["N", 0.0, 0.5, 0.5082], ["N", 0.1667, 0.8333, 0.5082], ["N", 0.0, 0.0, 0.5082], ["N", 0.1667, 0.3333, 0.5082], ["N", 0.3333, 0.6667, 0.5082], ["N", 0.3333, 0.1667, 0.5082], ["N", 0.5, 0.5, 0.5082], ["N", 0.6667, 0.8333, 0.5082], ["N", 0.5, 0.0, 0.5082], ["N", 0.6667, 0.3333, 0.5082], ["N", 0.8333, 0.6667, 0.5082], ["N", 0.8333, 0.1667, 0.5082], ["Ga", 0.0, 0.5, 0.4682], ["Ga", 0.1667, 0.8333, 0.4682], ["Ga", 0.0, 0.0, 0.4682], ["Ga", 0.1667, 0.3333, 0.4682], ["Ga", 0.3333, 0.6667, 0.4682], ["Ga", 0.3333, 0.1667, 0.4682], ["Ga", 0.5, 0.5, 0.4682], ["Ga", 0.6667, 0.8333, 0.4682], ["Ga", 0.5, 0.0, 0.4682], ["Ga", 0.6667, 0.3333, 0.4682], ["Ga", 0.8333, 0.6667, 0.4682], ["Ga", 0.8333, 0.1667, 0.4682], ["N", 0.1667, 0.6667, 0.4551], ["N", 0.3333, 1.0, 0.4551], ["N", 0.1667, 0.1667, 0.4551], ["N", 0.3333, 0.5, 0.4551], ["N", 0.5, 0.8333, 0.4551], ["N", 0.5, 0.3333, 0.4551], ["N", 0.6667, 0.6667, 0.4551], ["N", 0.8333, 1.0, 0.4551], ["N", 0.6667, 0.1667, 0.4551], ["N", 0.8333, 0.5, 0.4551], ["N", 0.0, 0.8333, 0.4551], ["N", 1.0, 0.3333, 0.4551], ["Ga", 0.1667, 0.6667, 0.415], ["Ga", 0.3333, 1.0, 0.415], ["Ga", 0.1667, 0.1667, 0.415], ["Ga", 0.3333, 0.5, 0.415], ["Ga", 0.5, 0.8333, 0.415], ["Ga", 0.5, 0.3333, 0.415], ["Ga", 0.6667, 0.6667, 0.415], ["Ga", 0.8333, 1.0, 0.415], ["Ga", 0.6667, 0.1667, 0.415], ["Ga", 0.8333, 0.5, 0.415], ["Ga", 0.0, 0.8333, 0.415], ["Ga", 1.0, 0.3333, 0.415], ["N", 0.0, 0.5, 0.4019], ["N", 0.1667, 0.8333, 0.4019], ["N", 0.0, 0.0, 0.4019], ["N", 0.1667, 0.3333, 0.4019], ["N", 0.3333, 0.6667, 0.4019], ["N", 0.3333, 0.1667, 0.4019], ["N", 0.5, 0.5, 0.4019], ["N", 0.6667, 0.8333, 0.4019], ["N", 0.5, 0.0, 0.4019], ["N", 0.6667, 0.3333, 0.4019], ["N", 0.8333, 0.6667, 0.4019], ["N", 0.8333, 0.1667, 0.4019], ["Ga", 0.0, 0.5, 0.3618], ["Ga", 0.1667, 0.8333, 0.3618], ["Ga", 0.0, 0.0, 0.3618], ["Ga", 0.1667, 0.3333, 0.3618], ["Ga", 0.3333, 0.6667, 0.3618], ["Ga", 0.3333, 0.1667, 0.3618], ["Ga", 0.5, 0.5, 0.3618], ["Ga", 0.6667, 0.8333, 0.3618], ["Ga", 0.5, 0.0, 0.3618], ["Ga", 0.6667, 0.3333, 0.3618], ["Ga", 0.8333, 0.6667, 0.3618], ["Ga", 0.8333, 0.1667, 0.3618], ["N", 0.1667, 0.6667, 0.3487], ["N", 0.3333, 1.0, 0.3487], ["N", 0.1667, 0.1667, 0.3487], ["N", 0.3333, 0.5, 0.3487], ["N", 0.5, 0.8333, 0.3487], ["N", 0.5, 0.3333, 0.3487], ["N", 0.6667, 0.6667, 0.3487], ["N", 0.8333, 1.0, 0.3487], ["N", 0.6667, 0.1667, 0.3487], ["N", 0.8333, 0.5, 0.3487], ["N", 0.0, 0.8333, 0.3487], ["N", 1.0, 0.3333, 0.3487], ["H", 0.3333, 1.0, 0.3278], ["H", 0.1667, 0.1667, 0.3278], ["H", 0.3333, 0.5, 0.3278], ["H", 0.5, 0.8333, 0.3278], ["H", 0.6667, 0.6667, 0.3278], ["H", 0.6667, 0.1667, 0.3278], ["H", 0.8333, 0.5, 0.3278], ["H", 0.0, 0.8333, 0.3278], ["H", 1.0, 0.3333, 0.3278], ["Ga", 0.001, 0.5, 0.006], ["Ga", 0.166, 0.8326, 0.9953], ["Ga", 0.9961, 0.9983, 0.9965], ["Ga", 0.1691, 0.3361, 0.9973], ["Ga", 0.3327, 0.6629, 0.9976], ["Ga", 0.3343, 0.1664, 0.0057], ["Ga", 0.501, 0.5047, 0.0008], ["Ga", 0.6657, 0.8332, 0.0061], ["Ga", 0.506, 0.0013, 0.997], ["Ga", 0.6673, 0.331, 0.9982], ["Ga", 0.8331, 0.6678, 0.9985], ["Ga", 0.8317, 0.1705, 0.0023], ["N", 0.1685, 0.669, 0.0124], ["N", 0.3358, 0.9985, 0.0115], ["N", 0.1648, 0.1659, 0.0117], ["N", 0.3313, 0.4978, 0.0133], ["N", 0.4973, 0.8321, 0.0127], ["N", 0.5022, 0.3352, 0.013], ["N", 0.6687, 0.6686, 0.0145], ["N", 0.8335, 0.0018, 0.0133], ["N", 0.6637, 0.167, 0.0139], ["N", 0.8323, 0.4987, 0.0129], ["N", 0.0015, 0.8359, 0.0115], ["N", 0.0057, 0.3352, 0.0141], ["Ga", 0.1687, 0.669, 0.0528], ["Ga", 0.3336, 0.9977, 0.0525], ["Ga", 0.1646, 0.1667, 0.0527], ["Ga", 0.3323, 0.4996, 0.0526], ["Ga", 0.498, 0.8332, 0.053], ["Ga", 0.5017, 0.3348, 0.0533], ["Ga", 0.6673, 0.666, 0.054], ["Ga", 0.8349, 0.001, 0.0535], ["Ga", 0.6652, 0.1665, 0.053], ["Ga", 0.8317, 0.4998, 0.0532], ["Ga", 0.0008, 0.834, 0.0515], ["Ga", 0.0017, 0.3332, 0.0538], ["N", 0.0, 0.5, 0.0663], ["N", 0.1667, 0.8333, 0.0663], ["N", 0.0, 0.0, 0.0663], ["N", 0.1667, 0.3333, 0.0663], ["N", 0.3333, 0.6667, 0.0663], ["N", 0.3333, 0.1667, 0.0663], ["N", 0.5, 0.5, 0.0663], ["N", 0.6667, 0.8333, 0.0663], ["N", 0.5, 0.0, 0.0663], ["N", 0.6667, 0.3333, 0.0663], ["N", 0.8333, 0.6667, 0.0663], ["N", 0.8333, 0.1667, 0.0663], ["Ga", 0.0, 0.5, 0.1064], ["Ga", 0.1667, 0.8333, 0.1064], ["Ga", 0.0, 0.0, 0.1064], ["Ga", 0.1667, 0.3333, 0.1064], ["Ga", 0.3333, 0.6667, 0.1064], ["Ga", 0.3333, 0.1667, 0.1064], ["Ga", 0.5, 0.5, 0.1064], ["Ga", 0.6667, 0.8333, 0.1064], ["Ga", 0.5, 0.0, 0.1064], ["Ga", 0.6667, 0.3333, 0.1064], ["Ga", 0.8333, 0.6667, 0.1064], ["Ga", 0.8333, 0.1667, 0.1064], ["N", 0.1667, 0.6667, 0.1195], ["N", 0.3333, 1.0, 0.1195], ["N", 0.1667, 0.1667, 0.1195], ["N", 0.3333, 0.5, 0.1195], ["N", 0.5, 0.8333, 0.1195], ["N", 0.5, 0.3333, 0.1195], ["N", 0.6667, 0.6667, 0.1195], ["N", 0.8333, 1.0, 0.1195], ["N", 0.6667, 0.1667, 0.1195], ["N", 0.8333, 0.5, 0.1195], ["N", 0.0, 0.8333, 0.1195], ["N", 1.0, 0.3333, 0.1195], ["Ga", 0.1667, 0.6667, 0.1595], ["Ga", 0.3333, 1.0, 0.1595], ["Ga", 0.1667, 0.1667, 0.1595], ["Ga", 0.3333, 0.5, 0.1595], ["Ga", 0.5, 0.8333, 0.1595], ["Ga", 0.5, 0.3333, 0.1595], ["Ga", 0.6667, 0.6667, 0.1595], ["Ga", 0.8333, 1.0, 0.1595], ["Ga", 0.6667, 0.1667, 0.1595], ["Ga", 0.8333, 0.5, 0.1595], ["Ga", 0.0, 0.8333, 0.1595], ["Ga", 1.0, 0.3333, 0.1595], ["N", 0.0, 0.5, 0.1727], ["N", 0.1667, 0.8333, 0.1727], ["N", 0.0, 0.0, 0.1727], ["N", 0.1667, 0.3333, 0.1727], ["N", 0.3333, 0.6667, 0.1727], ["N", 0.3333, 0.1667, 0.1727], ["N", 0.5, 0.5, 0.1727], ["N", 0.6667, 0.8333, 0.1727], ["N", 0.5, 0.0, 0.1727], ["N", 0.6667, 0.3333, 0.1727], ["N", 0.8333, 0.6667, 0.1727], ["N", 0.8333, 0.1667, 0.1727], ["Ga", 0.0, 0.5, 0.2127], ["Ga", 0.1667, 0.8333, 0.2127], ["Ga", 0.0, 0.0, 0.2127], ["Ga", 0.1667, 0.3333, 0.2127], ["Ga", 0.3333, 0.6667, 0.2127], ["Ga", 0.3333, 0.1667, 0.2127], ["Ga", 0.5, 0.5, 0.2127], ["Ga", 0.6667, 0.8333, 0.2127], ["Ga", 0.5, 0.0, 0.2127], ["Ga", 0.6667, 0.3333, 0.2127], ["Ga", 0.8333, 0.6667, 0.2127], ["Ga", 0.8333, 0.1667, 0.2127], ["N", 0.1667, 0.6667, 0.2258], ["N", 0.3333, 1.0, 0.2258], ["N", 0.1667, 0.1667, 0.2258], ["N", 0.3333, 0.5, 0.2258], ["N", 0.5, 0.8333, 0.2258], ["N", 0.5, 0.3333, 0.2258], ["N", 0.6667, 0.6667, 0.2258], ["N", 0.8333, 1.0, 0.2258], ["N", 0.6667, 0.1667, 0.2258], ["N", 0.8333, 0.5, 0.2258], ["N", 0.0, 0.8333, 0.2258], ["N", 1.0, 0.3333, 0.2258], ["H", 0.3333, 1.0, 0.2467], ["H", 0.1667, 0.1667, 0.2467], ["H", 0.3333, 0.5, 0.2467], ["H", 0.5, 0.8333, 0.2467], ["H", 0.6667, 0.6667, 0.2467], ["H", 0.6667, 0.1667, 0.2467], ["H", 0.8333, 0.5, 0.2467], ["H", 0.0, 0.8333, 0.2467], ["H", 1.0, 0.3333, 0.2467], ["O", 0.8188, 0.1579, 0.6127], ["Sc", 0.8837, 0.0397, 0.7485], ["O", 0.1923, 0.6666, 0.659], ["O", 0.4874, 0.6355, 0.7085], ["O", 0.7741, 0.3843, 0.7701], ["O", 0.1628, 0.3327, 0.9593], ["O", 0.0347, 0.7996, 0.7848], ["Sc", 0.5383, 0.9995, 0.7417], ["O", 0.527, 0.8902, 0.7765], ["Sc", 0.9876, 0.1569, 0.6368], ["O", 0.3274, 0.4997, 0.6641], ["O", 0.8068, 0.6491, 0.9627], ["Sc", 0.4156, 0.2128, 0.8966], ["O", 0.1249, 0.1805, 0.6656], ["O", 0.3348, 0.647, 0.9614], ["O", 0.0419, 0.4034, 0.7649], ["O", 0.4495, 0.329, 0.864], ["Sc", 0.6486, 0.4846, 0.941], ["O", 0.9712, 0.7424, 0.8649], ["Sc", 0.7822, 0.5793, 0.8716], ["Sc", 0.458, 0.5178, 0.8783], ["O", 0.3576, 0.4931, 0.8433], ["Sc", 0.1082, 0.3221, 0.691], ["Ba", 0.2573, 0.5873, 0.8091], ["O", 0.9611, 0.5073, 0.8146], ["Sc", 0.873, 0.3349, 0.7389], ["Sc", 0.3654, 0.329, 0.8269], ["O", 0.2475, 0.3282, 0.7182], ["Sc", 0.3506, 0.4921, 0.94], ["O", 0.6629, 0.925, 0.8373], ["O", 0.1401, 0.5168, 0.7044], ["Ba", 0.4002, 0.0402, 0.8095], ["O", 0.5243, 0.357, 0.6747], ["O", 0.9708, 0.0122, 0.9601], ["O", 0.5559, 0.1536, 0.9068], ["O", 0.3612, 0.5651, 0.7608], ["O", 0.1623, 0.3286, 0.6128], ["O", 0.8167, 0.0132, 0.6606], ["O", 0.9996, 0.3418, 0.6571], ["O", 0.8325, 0.9354, 0.7932], ["Sc", 0.1834, 0.3487, 0.7567], ["Sc", 0.7582, 0.0772, 0.6933], ["Ba", 0.7599, 0.6691, 0.7101], ["O", 0.6918, 0.1976, 0.8132], ["Sc", 0.76, 0.8164, 0.8388], ["O", 0.4297, 0.0859, 0.7579], ["Sc", 0.6961, 0.0142, 0.8005], ["O", 0.6558, 0.664, 0.8677], ["Ba", 0.3294, 0.2436, 0.636], ["O", 0.843, 0.4539, 0.7117], ["O", 0.5112, 0.5206, 0.9644], ["O", 0.022, 0.0315, 0.6122], ["O", 0.4496, 0.3906, 0.9175], ["O", 0.6449, 0.8282, 0.6131], ["Sc", 0.9022, 0.3176, 0.7962], ["Sc", 0.3233, 0.8153, 0.6322], ["O", 0.5261, 0.4087, 0.7357], ["O", 0.5066, 0.4992, 0.6141], ["Sc", 0.0366, 0.0969, 0.8096], ["Sc", 0.4281, 0.4374, 0.6998], ["O", 0.8189, 0.4737, 0.6595], ["Sc", 0.0075, 0.7048, 0.8215], ["O", 0.4919, 0.9864, 0.6129], ["Sc", 0.5126, 0.7388, 0.7447], ["O", 0.2296, 0.0347, 0.8925], ["O", 0.8291, 0.6556, 0.6117], ["O", 0.8342, 0.1608, 0.9154], ["O", 0.021, 0.7488, 0.6946], ["Ba", 0.3584, 0.8249, 0.9252], ["O", 0.6563, 0.3245, 0.9609], ["Sc", 0.6844, 0.5125, 0.6352], ["O", 0.9617, 0.2161, 0.8207], ["Sc", 0.6763, 0.3194, 0.6874], ["O", 0.6536, 0.1948, 0.7219], ["O", 0.7909, 0.6503, 0.8159], ["O", 0.6427, 0.6725, 0.7627], ["Sc", 0.8323, 0.3339, 0.6336], ["O", 0.6915, 0.1733, 0.6642], ["O", 0.6701, 0.6546, 0.6588], ["Ba", 0.1549, 0.9056, 0.7381], ["O", 0.7391, 0.4063, 0.8527], ["O", 0.9322, 0.2017, 0.7153], ["O", 0.8465, 0.2119, 0.9666], ["O", 0.9579, 0.9599, 0.8431], ["O", 0.5305, 0.3557, 0.7964], ["Sc", 0.1295, 0.952, 0.8572], ["O", 0.2905, 0.3648, 0.7918], ["Sc", 0.7284, 0.4233, 0.8134], ["Sc", 0.8433, 0.7726, 0.7784], ["O", 0.7948, 0.1464, 0.7665], ["O", 0.1729, 0.8305, 0.9589], ["O", 0.6694, 0.3395, 0.6128], ["Sc", 0.0085, 0.5726, 0.6854], ["O", 0.3295, 0.6572, 0.6121], ["Sc", 0.336, 0.6746, 0.6914], ["O", 0.6855, 0.9421, 0.7248], ["O", 0.5397, 0.0038, 0.9607], ["O", 0.3733, 0.5922, 0.9061], ["O", 0.4846, 0.822, 0.6581], ["O", 0.2219, 0.1227, 0.8275], ["Sc", 0.9683, 0.1777, 0.9432], ["O", 0.2031, 0.8446, 0.8343], ["O", 0.7797, 0.5572, 0.911], ["O", 0.0024, 0.4784, 0.6117], ["O", 0.3951, 0.8232, 0.7227], ["O", 0.1861, 0.8576, 0.6139], ["Ba", 0.9704, 0.839, 0.6469], ["Sc", 0.6785, 0.1718, 0.9382], ["Sc", 0.5173, 0.6629, 0.6399], ["O", 0.907, 0.8717, 0.7413], ["Sc", 0.6507, 0.9877, 0.6356], ["O", 0.0692, 0.1436, 0.7671], ["Sc", 0.4857, 0.4838, 0.7711], ["Ba", 0.9826, 0.8146, 0.9264], ["Sc", 0.1685, 0.4923, 0.635], ["Sc", 0.5805, 0.2843, 0.755], ["Ba", 0.7693, 0.1884, 0.8644]]}, "definitions": "The barrier for holes is the channel's valence edge less the insulator's, and that for electrons is the insulator's conduction edge less the channel's. By our own rule, the glass's valence edge passes over one filled level for every 20 anions, which in oxides usually puts it 0.2 to 0.7 eV under the highest, and with nitrogen can put it further. Its conduction edge passes over up to as many empty levels that are spread over fewer than ten atoms.", "run_times": ["r²SCAN and HSE06 on the channel's crystal (4 atoms): 11 s on 16 vCPUs (Intel Xeon).", "melt, quench and vibrations of the glass with PET-MAD, 6 runs (108 atoms): 1,109 to 1,247 s each on 4 vCPUs (Intel Xeon).", "r²SCAN relaxation of the glass in the DFT code, 6 runs (108 atoms): 198 to 375 s each on 16 vCPUs (AMD EPYC, Intel Xeon).", "levels of the glass in the DFT code, once with HSE06 and twice with dielectric-dependent PBE0, 6 runs (108 atoms): 497 to 1,147 s each on 16 vCPUs (Intel Xeon).", "melt and quench of the insulator on the channel with PET-MAD, 10 runs (285 atoms): 756 to 1,455 s each on 16 vCPUs (AMD EPYC, Intel Xeon).", "r²SCAN relaxation of the stack in the DFT code, 10 runs (375 atoms): 367 to 1,126 s each on 16 vCPUs (AMD EPYC, Intel Xeon)."]}